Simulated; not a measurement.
{"formula": "Hf2WNi", "space_group": "P4/mmm", "property": "plasma frequency and Fermi velocity", "method": {"name": "r²SCAN", "program": "The DFT code and BoltzTraP2 26.3.1", "known_error": "In our tests on 28 metals, its plasma frequencies missed the measured ones by 13% in the median and were mostly too high, most of all in the magnets Fe and FeSn, at 1.7 and 2.6 times the measured."}, "notes": ["BoltzTraP2 interpolated the bands from 256 irreducible k-points. The sums over the Fermi surface are at 300 K, without spin–orbit coupling. The plasma frequency is Drude's, unscreened. All electrons are taken to have one mean free path λ, which isn't calculated. Correlations that make electrons heavier are left out."], "values": {"plasma_frequency_eV": 5.07, "rms_fermi_velocity_1e5_m_per_s": 4.66, "resistivity_times_mean_free_path_1e-16_ohm_m2": 9.39, "lowest_plasma_frequency_eV": 4.26, "highest_plasma_frequency_eV": 5.43, "resistivity_times_mean_free_path_along_best_axis_1e-16_ohm_m2": 8.03, "resistivity_times_mean_free_path_along_worst_axis_1e-16_ohm_m2": 14.2}, "structure": {"cell": {"a": 3.267, "c": 6.421}, "sites": [["Hf", "2g", 0, 0, 0.2545], ["W", "1c", 0.5, 0.5, 0], ["Ni", "1d", 0.5, 0.5, 0.5]], "relaxed_in": "r²SCAN", "starting_structure": "a calculated one from the Alexandria database"}, "ground_state": {"method": "r²SCAN", "program": "dft", "energy_above_hull_meV_per_atom": 170, "magnetic_order": "none"}, "notes_on_the_results": {"notes": ["The plasma frequency is 5.43 eV in the ab plane and 4.26 along c, with a root mean square of 5.07. On their own k-mesh, these sums have 0.77 states per eV and atom at the Fermi level.", "The resistivity times λ is 8.03 × 10⁻¹⁶ Ω m² in the ab plane and 14.2 along c, with a harmonic mean of 9.39."]}, "run_times": {"this_property": ["r²SCAN single point with band energies, 3 runs (4 atoms, 648 k-points): from 12 s (bands at 108 k-points) to 12 s (bands at 320 k-points) on 4 vCPUs (Intel Xeon), summing to 36 s.", "BoltzTraP2, band interpolation and Boltzmann transport, 2 runs (4 atoms, 5 bands): 6 s (108 irreducible k-points) and 6 s (256 irreducible k-points) on 4 vCPUs (Intel Xeon).", "Together these used 3.2 vCPU-minutes."]}}